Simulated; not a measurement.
{"formula": "YAu2Zn2Ga2", "space_group": "R-3m", "property": "electric field gradients and quadrupole couplings", "method": {"name": "r²SCAN", "program": "dft", "known_error": "These runs use's own PAW data, which differ from the ground state's."}, "notes": ["The gradients are for atoms at rest. Vzz is the tensor's principal value of largest size. A coupling is the size of eQVzz/h, for the isotope's tabulated quadrupole moment Q (Stone, IAEA, INDC(NDS)-0833, 2021).", "Spin–orbit coupling is left out, which can move the gradients at and beside Au. In our tests it moved some heavy elements' by next to nothing, and Bi's in Bi₂Se₃ by over half."], "caution": "Some of these results are doubtful; see the notes after them.", "structure": {"cell": {"a": 4.341, "c": 23.402}, "sites": [["Y", "3a", 0, 0, 0], ["Au", "6c", 0, 0, 0.4271], ["Zn", "6c", 0, 0, 0.1409], ["Ga", "6c", 0, 0, 0.2576]], "relaxed_in": "r²SCAN", "starting_structure": "a calculated one from the Alexandria database"}, "values": {"sites": {"Y": {"Vzz_1e21_V_per_m2": -0.43, "asymmetry": 0.0}, "Au": {"Vzz_1e21_V_per_m2": 18.7, "asymmetry": 0.0, "Vzz_axis": "along c", "isotope": "197Au", "quadrupole_coupling_size_MHz": 248, "highest_NQR_line_MHz": 124}, "Zn": {"Vzz_1e21_V_per_m2": 0.24, "asymmetry": 0.0, "isotope": "67Zn", "quadrupole_coupling_size_MHz": 0.705, "highest_NQR_line_MHz": 0.211}, "Ga": {"Vzz_1e21_V_per_m2": 1.92, "asymmetry": 0.0, "isotope": "69Ga", "quadrupole_coupling_size_MHz": 7.94, "highest_NQR_line_MHz": 3.97}}}, "ground_state": {"method": "r²SCAN", "program": "dft", "energy_above_hull_meV_per_atom": 84, "magnetic_order": "none"}, "notes_on_the_results": {"notes": ["By Löwdin's projections in the DFT code, Au's d orbitals hold 9.64 electrons, and dxy + dx²−y² − (dxz + dyz)/2 − dz² is −0.09, with z along the axis of Vzz. These counts move charge from anions to cations, so they compare only between sites with like neighbours, and to about 0.03 electron. A positive imbalance makes Vzz more positive, but uneven p orbitals, which aren't counted, often outweigh it.", "The gradient at Au is less sure than the known error says. Those of linear gold(I) were 11 to 38% too small, and those of square-planar gold(III) up to 1.9 mm/s off, most of all where the measured one is near zero.", "At Y, Zn and Ga, a coarser mesh of k-points may change the gradient by up to a quarter, or by 0.04 × 10²¹ V/m² where it is small."]}, "run_times": {"this_property": ["r²SCAN single point with electric field gradients (7 atoms, 3,200 k-points): 36 s on 4 vCPUs (Intel Xeon).", "r²SCAN single point with electric field gradients on a coarser k-mesh as a check (7 atoms, 1,728 k-points): 28 s on 4 vCPUs (Intel Xeon).", "r²SCAN single point (7 atoms, 864 k-points): 19 s on 4 vCPUs (AMD EPYC).", "Together these used 5.5 vCPU-minutes."]}}